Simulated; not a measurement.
{"formula": "LaPdSn", "space_group": "P-62m", "property": "Mössbauer parameters", "of": {"nucleus": "119Sn"}, "method": {"name": "r²SCAN", "program": "dft", "known_error": "In our tests its isomer shifts missed 27 measured ones by 0.12 mm/s on average, and its splittings were typically a quarter off, and too large for tin(II)."}, "notes": ["The parameters are for atoms at rest. The splitting has the sign of eQVzz, for the excited nucleus's tabulated quadrupole moment Q of −132 mb (Stone, IAEA, INDC(NDS)-0833, 2021).", "The isomer shift is against CaSnO₃ or SnO₂, from the density at the nucleus by a straight line that is fitted to measured shifts. How well it ranks similar crystals hasn't been tested.", "Spin–orbit coupling is left out, which can move the gradients at and beside Sn. In our tests it moved some heavy elements' by next to nothing, and Bi's in Bi₂Se₃ by over half."], "structure": {"cell": {"a": 7.7, "c": 4.212}, "sites": [["La", "3f", 0.4152, 0, 0], ["Pd", "1a", 0, 0, 0], ["Pd", "2d", "1/3", "2/3", 0.5], ["Sn", "3g", 0.7536, 0, 0.5]], "relaxed_in": "r²SCAN", "starting_structure": "a calculated one from the Materials Project"}, "values": {"sites": {"Sn": {"isomer_shift_mm_per_s": 1.85, "quadrupole_splitting_mm_per_s": -0.85, "Vzz_1e21_V_per_m2": 10.3, "asymmetry": 0.12, "Vzz_axis": "at right angles to c"}}}, "ground_state": {"method": "r²SCAN", "program": "dft", "energy_above_hull_meV_per_atom": 0, "magnetic_order": "none"}, "notes_on_the_results": {"notes": ["By Löwdin's projections, Sn's valence shell holds 1.38 s and 2.89 p electrons, of which the p orbital along the axis of Vzz holds 0.87 electrons, and the two across it 1.01 each on average. These counts move charge from anions to cations, so they compare only between sites with like neighbours, and to about 0.03 electron. So small an imbalance says little about the gradient. In a few test crystals an s electron was worth about +3.6 mm/s of shift, and a p electron −0.4."]}, "run_times": {"this_property": ["r²SCAN single point with electric field gradients (9 atoms, 2,299 k-points): 36 s on 16 vCPUs (AMD EPYC).", "r²SCAN single point with electric field gradients (9 atoms, 1,215 k-points): 36 s on 4 vCPUs (AMD EPYC).", "r²SCAN single point (9 atoms, 588 k-points): 32 s on 4 vCPUs (AMD EPYC).", "Together these used 14 vCPU-minutes."]}}